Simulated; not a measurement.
{"formula": "CaLaAu10", "space_group": "Pmmm", "property": "relaxed structure and formation energy", "method": {"name": "r²SCAN", "program": "our DFT code", "known_error": "On alloys and other crystals with few anions or none in our tests, it missed measured formation enthalpies by 0.05 eV per atom and volumes by 1.5% on average. Its competing phases and elements may have used any of our builds. Put on one zero, their energies agreed within 0.13 meV per atom in nine of ten, but about one magnetic run in fifty ended in another state."}, "notes": ["A learned potential took the relaxation's first steps, and DFT finished it. No distortion of lower symmetry was looked for, except any that an order of spins or orbitals brings, so the crystal may be unstable against one.", "The values with spin–orbit coupling rest on a further run, with no atom moved. All the others leave it out. In our tests on six compounds, our DFT code and VASP differed by 0.01 eV per atom on average in the coupling's effect on the formation energy.", "The hull is built from a list of measured and predicted phases of these elements, in the same method. Most of those were relaxed by a learned potential and then loosely by DFT, which in a few left the potential's cell as it was.", "In our tests the cohesive energies of 22 transition metals missed by 0.4 eV per atom on average, and a compound carries its elements' errors in proportion.", "The states at the Fermi level are averaged over about 0.1 eV.", "A label such as Au1 counts that element's sites, in the structure's order.", "The formation energy is relative to fcc Ca, double hcp La and fcc Au.", "Our list of phases has no other structure of this formula, so none was compared."], "structure": {"cell": {"a": 4.673, "b": 5.572, "c": 9.606}, "sites": [["Ca", "1a", 0, 0, 0], ["La", "1g", 0, 0.5, 0.5], ["Au", "1d", 0.5, 0, 0.5], ["Au", "1f", 0.5, 0.5, 0], ["Au", "2q", 0, 0, 0.3285], ["Au", "2r", 0, 0.5, 0.1623], ["Au", "4v", 0.5, 0.2522, 0.2522]], "relaxed_in": "r²SCAN", "before_relaxation": {"source": "a calculated one from the Alexandria database", "space_group": "Pmmm", "cell": {"a": 4.741, "b": 5.594, "c": 9.703}, "sites": [["Ca", "1a", 0, 0, 0], ["La", "1g", 0, 0.5, 0.5], ["Au", "1d", 0.5, 0, 0.5], ["Au", "1f", 0.5, 0.5, 0], ["Au", "2q", 0, 0, 0.3308], ["Au", "2r", 0, 0.5, 0.1628], ["Au", "4v", 0.5, 0.2516, 0.2519]]}}, "values": {"formation_energy_eV_per_atom": -0.464, "energy_above_hull_meV_per_atom": 39, "cohesive_energy_eV_per_atom": 3.82, "band_gap_eV": 0.0, "states_at_fermi_level_per_eV_per_atom": 0.43, "unenhanced_sommerfeld_coefficient_mJ_per_K2_per_mol_of_atoms": 1.01, "density_g_per_cm3": 14.26, "volume_Å3_per_atom": 20.85, "magnetic_order": "none", "formation_energy_with_spin_orbit_eV_per_atom": -0.48, "band_gap_with_spin_orbit_eV": 0.0, "states_at_fermi_level_with_spin_orbit_per_eV_per_atom": 0.42, "dimensions_of_bonding": 3, "is_polar": false, "nearest_neighbours_Å": {"Au–Au": 2.76, "Ca–Au": 3.16, "La–Au": 3.24}, "neighbours": {"Ca": "18 Au (6 at 3.16 to 3.19 and 12 at 3.64 to 3.65 Å)", "La": "18 Au (6 at 3.24, 8 at 3.61 and 4 at 3.64 Å)", "Au1": "8 Au (4 at 2.76 and 4 at 2.86 Å) and 4 La at 3.64 Å [icosahedron]", "Au2": "8 Au (4 at 2.79 and 4 at 2.81 Å) and 4 Ca at 3.64 Å [distorted icosahedron]", "Au3": "9 Au (6 at 2.82 to 2.86 and 3 at 3.21 to 3.29 Å), 1 Ca at 3.16 Å and 2 La at 3.24 Å", "Au4": "9 Au at 2.81 to 3.21 Å, 2 Ca at 3.19 Å and 1 La at 3.24 Å", "Au5": "8 Au at 2.76 to 2.85 Å, 2 La at 3.61 Å and 2 Ca at 3.65 Å [distorted icosahedron]"}, "lowest_mixture_of_other_formulas": [{"formula": "CaAu6", "space_group": "C2/c", "share_of_atoms": 0.583, "formation_energy_eV_per_atom": -0.388, "structure_is_from": "OQMD"}, {"formula": "La14Au51", "space_group": "P-6", "share_of_atoms": 0.328, "formation_energy_eV_per_atom": -0.712, "structure_is_from": "the Materials Project"}, {"formula": "LaAu6", "space_group": "C2/c", "share_of_atoms": 0.088, "formation_energy_eV_per_atom": -0.484, "structure_is_by_analogy": true}], "energy_above_that_mixture_meV_per_atom": 39}, "notes_on_the_results": {"notes": ["No lower state came from starting with parallel spins."]}, "run_times": {"relaxation_and_ground_state": ["The learned potential PET-MAD, first guess at the structure, which DFT may not use (12 atoms): 9 s on 4 vCPUs (AMD EPYC).", "Our DFT code, r²SCAN single point, 4 runs (12 atoms): from 12 s (40 k-points, spin-polarised) to 65 s (144 k-points, spin-polarised, light settings) on 4 vCPUs, summing to 2.5 min.", "Our DFT code, r²SCAN single point (12 atoms, 378 k-points): 24 s on 16 vCPUs (Intel Xeon).", "Our DFT code, r²SCAN relaxation, 2 runs (12 atoms, 5 steps): 10 s (150 k-points) and 15 s (378 k-points) on 16 vCPUs (AMD EPYC).", "Our DFT code, r²SCAN single point with band energies (12 atoms, 180 k-points, bands at 170 k-points): 39 s on 16 vCPUs (Intel Xeon).", "Our DFT code, r²SCAN single point with density of states (12 atoms, 72 k-points, 576-point k-mesh for the density of states): 10 s on 16 vCPUs (AMD EPYC).", "Our DFT code, r²SCAN+SOC single point with density of states (12 atoms, 72 k-points, 576-point k-mesh for the density of states): 71 s on 16 vCPUs (Intel Xeon).", "Together these used 56 vCPU-minutes."]}}